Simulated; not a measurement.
{"formula": "Mg3Si2O5(OH)4", "space_group": "P6_3cm", "property": "effective masses", "method": {"name": "r²SCAN+rVV10 without spin–orbit coupling or phonons, as the bare bands' conductivity masses, averaged over each edge's carriers at 300 K", "program": "The DFT code and BoltzTraP2 26.3.1", "known_error": "We have no test on bands as narrow as its holes', whose masses depend strongly on the functional, and whose real carriers often hop as small polarons, while in our tests the electrons' masses of 12 semiconductors were 8% off HSE06's."}, "notes": ["A carrier's mass is the harmonic mean over directions.", "The distance to the next band is the least at one k-point, among the states within 0.1 eV of the edge.", "Values are capped at 50 mₑ. A heavier mass is only rough, and the interpolation's noise can make it far too light.", "The remaining notes are on the crystal's structure and ground state.", "The gap in r²SCAN+rVV10 is typically 20 to 30% too narrow, by our tests."], "values": {"electron_mass_mₑ": 0.52, "electron_masses_by_direction_mₑ": {"in the ab plane": 0.49, "along c": 0.6}, "electron_density_of_states_mass_mₑ": 0.52, "effective_density_of_conduction_states_at_300_K_per_cm3": 9.3e+18, "conduction_bottom_at": "Γ", "distance_to_the_next_conduction_band_eV": 0.39, "hole_mass_mₑ": 4.2, "hole_masses_by_direction_mₑ": {"in the ab plane": 2.8, "along c": "over 50"}, "hole_density_of_states_mass_mₑ": 10, "effective_density_of_valence_states_at_300_K_per_cm3": 7.9e+20, "valence_top_at": "Γ", "distance_to_the_next_valence_band_eV": 0.0}, "structure": {"cell": {"a": 5.302, "c": 14.436}, "sites": [["Mg", "6c", 0.3316, 0, 0], ["H", "2a", 0, 0, 0.1445], ["H", "6c", 0.3471, 0, 0.3665], ["Si", "4b", "1/3", "2/3", 0.1918], ["O", "2a", 0, 0, 0.0781], ["O", "4b", "1/3", "2/3", 0.0814], ["O", "6c", 0.3344, 0, 0.4329], ["O", "6c", 0.4889, 0, 0.2336]], "relaxed_in": "r²SCAN+rVV10", "starting_structure": "a measured one from the Crystallography Open Database"}, "ground_state": {"method": "r²SCAN+rVV10", "program": "dft", "energy_above_hull_meV_per_atom": 0, "magnetic_order": "none"}, "notes_on_the_results": {"notes": ["Holes, whose edge lies at Γ: 2.83 mₑ in the ab plane and 1300 along c, with a harmonic mean of 4.25. Their density-of-states mass, with all bands and valleys, is 9.95 mₑ. Four bands meet at the edge, to within 5 meV."]}, "run_times": {"this_property": ["r²SCAN+rVV10 single point with band energies, 6 runs (36 atoms, 50 k-points): from 12 s (bands at 20 k-points) to 51 s (bands at 320 k-points) on 16 vCPUs (AMD EPYC), summing to 2.7 min.", "BoltzTraP2, band interpolation and Boltzmann transport (36 atoms, 8 bands, 153 irreducible k-points): 9 s on 4 vCPUs (AMD EPYC).", "Together these used 44 vCPU-minutes."]}}